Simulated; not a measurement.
{"formula": "NiCo2Te4", "space_group": "Fd-3m", "property": "band gap", "method": {"name": "HSE06, without phonons or spin–orbit coupling, but for the values that name the coupling", "program": "dft", "known_error": "In our tests HSE06 closed several narrow gaps, of up to 0.3 eV, and an optical one of 0.75 eV. A zero can also be false where the real crystal has a lower symmetry."}, "notes": ["The calculation keeps the crystal's symmetry, so it could miss a gap that needs orbitals or charges to order, or atoms to pair."], "caution": "The crystal's structure or ground state is in some doubt; see the notes after the results.", "values": {"band_gap_eV": 0.0, "band_gap_with_spin_orbit_eV": 0.0}, "structure": {"origin_choice": 2, "cell": {"a": 10.547}, "sites": [["Ni", "8a", 0.125, 0.125, 0.125], ["Co", "16d", 0.5, 0.5, 0.5], ["Te", "32e", 0.2587, 0.2587, 0.2587]], "relaxed_in": "r²SCAN", "starting_structure": "a guess, made by putting other elements into another crystal's structure, and relaxing or resizing it with learned potentials"}, "ground_state": {"method": "r²SCAN", "program": "dft", "energy_above_hull_meV_per_atom": 0, "band_gap_eV": 0.0, "band_gap_with_spin_orbit_eV": 0.0, "magnetic_order": "none"}, "notes_on_the_results": {"notes": ["When HSE06 is made self-consistent with spin–orbit coupling, there is still no gap.", "The remaining notes are on the crystal's structure and ground state.", "Learned potentials relaxed some other structures of this formula and put them higher, and DFT didn't calculate them, so one may still be lower."]}, "run_times": {"this_property": ["HSE06 single point with band energies (14 atoms, 4×4×4 k-mesh, bands at 3 k-points): 39 s on 16 vCPUs (AMD EPYC).", "HSE06 single point (14 atoms, 4×4×4 k-mesh): 24 s on 16 vCPUs (AMD EPYC).", "r²SCAN+SOC single point with band energies (14 atoms, 5×5×5 k-mesh, with a search for the band edges over many further k-points): 41 s on 16 vCPUs (AMD EPYC).", "HSE06+SOC single point with band energies (14 atoms, 4×4×4 k-mesh, bands at 2 k-points): 4.5 min on 32 vCPUs (AMD EPYC).", "Together these used 2.9 vCPU-hours."]}}